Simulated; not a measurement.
{"formula": "CaCoSi4O10", "space_group": "Ccce", "property": "refractive index and optical absorption", "method": {"name": "r²SCAN+U by independent particles, moved to HSE06's gap, without excitons, local fields, phonons or spin–orbit coupling", "program": "dft", "known_error": "We have no test on magnets, and in our tests on 54 other crystals with direct gaps over 1.2 eV, it missed the refractive index measured below the gap by 3% on average."}, "notes": ["In a magnet one shift for all transitions is crude, and those within an ion's own shell, which colour many such crystals, are missing.", "The onsets share the error of HSE06's gap. In our tests on 44 magnetic insulators of 3d metals, HSE06 missed the measured gap, mostly an edge of absorption, by 0.7 eV on average, and was usually too wide.", "The remaining notes are on the crystal's structure and ground state.", "In our tests on oxides, the gap in r²SCAN with a U missed measured ones by 0.5 eV on average, and was about as often too wide as too narrow.", "r²SCAN+U can choose the wrong magnetic order, or give one to a crystal that really has none.", "With a U, an order of the d orbitals can distort a crystal far more than it really does."], "caution": "Some of these results are doubtful; see the notes after them.", "values": {"refractive_index_at_long_wavelengths": 1.6, "electronic_permittivity": 2.58, "refractive_index_at_589_nm": 1.62, "refractive_index_at_589_nm_by_polarisation": {"along a": 1.63, "along b": 1.62, "along c": 1.61}, "birefringence_at_long_wavelengths": 0.017, "birefringence_at_589_nm": 0.019, "abbe_number": 64, "onset_of_direct_absorption_at_1_per_μm_eV": 5.86, "onset_above_band_gap_eV": 1.23, "onset_of_direct_absorption_at_10_per_μm_eV": 7.27, "direct_absorption_at_589_nm_per_μm": 0, "efficiency_of_an_ideal_solar_cell_0.5_μm_thick_by_direct_absorption_percent": 0.0}, "structure": {"origin_choice": 2, "cell": {"a": 10.416, "b": 10.444, "c": 15.131}, "sites": [["Ca", "8g", 0, 0.25, 0.0003], ["Co", "8h", 0.25, 0, 0.079], ["Si", "16i", 0.0396, 0.0371, 0.3529], ["Si", "16i", 0.2122, 0.2104, 0.8529], ["O", "8e", 0.294, 0.25, 0.25], ["O", "8f", 0, 0.0399, 0.25], ["O", "16i", 0.0744, 0.0728, 0.0818], ["O", "16i", 0.1024, 0.1024, 0.8742], ["O", "16i", 0.1475, 0.1474, 0.3725], ["O", "16i", 0.1783, 0.1762, 0.5809]], "relaxed_in": "r²SCAN+U (U = 2.3 eV on Co)", "starting_structure": "a calculated one from the Materials Project"}, "ground_state": {"method": "r²SCAN+U", "program": "dft", "energy_above_hull_meV_per_atom": 33, "magnetic_order": "ferromagnetic", "kind_of_order_is_decided_in_this_method": false}, "notes_on_the_results": {"notes": ["Every transition is moved up by 0.99 eV, which makes the least direct gap 4.72 eV, as in HSE06. The band gap in HSE06 is 4.63 eV, and without a phonon or the flip of a spin nothing is absorbed between the two.", "The transition across r²SCAN+U's least direct gap, at Γ, is forbidden or nearly so: its Kane energy 2|p|²/m is under 0.01 eV. The first transition at that point whose mean Kane energy is 1 eV or more lies 2.62 eV higher.", "Direct absorption that is under 1 per μm, but can still matter in a thick piece, begins at the least direct gap of 4.72 eV.", "Some polarisation reaches 1 per μm at 5.52 eV, but from 5.56 to 5.84 eV none does, and only at 5.95 eV do they all. By axis, it is first reached at 5.52 eV along a, 5.84 eV along b and 5.88 eV along c. In between, the strongest absorption falls back to 0.13 per μm, at 5.65 eV.", "A weaker band lies below the main absorption, and the onset at 1 per μm may be either's.", "The remaining notes are on the crystal's structure and ground state.", "The crystal's structure is within 0.1 Å of space group P4/ncc.", "The crystal's relaxation began in space group P4/ncc with 64 atoms in the primitive cell, and didn't keep that symmetry.", "The magnetic order is undecided, since the lowest states are too close to rank with confidence.", "The gap depends on the order: in r²SCAN+U and on the same k-points, another state, with opposed spins and no net moment, has a gap that is 0.09 eV wider."]}, "run_times": {"this_property": ["HSE06 single point with band energies (64 atoms, 8 k-points, bands at 3 k-points, spin-polarised): 58 s on 32 vCPUs (AMD EPYC).", "r²SCAN+U single point with independent-particle optics (64 atoms, 48 k-points, 24-point k-mesh for the optics, 432 bands, k·p interpolation between the k-points, spin-polarised): 4.1 min on 16 vCPUs (Intel Xeon).", "r²SCAN+U single point with independent-particle optics (64 atoms, 48 k-points, 1 k-point for the optics, 146 empty bands, spin-polarised): 3.8 min on 16 vCPUs (Intel Xeon).", "Together these used 2.6 vCPU-hours."]}}